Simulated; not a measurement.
{"formula": "Ti5Ge3", "space_group": "P6_3/mcm", "property": "optical response and colour of a metal", "method": {"name": "r²SCAN", "program": "dft", "known_error": "In our tests on 21 metals, its reflectance near 633 nm missed the measured one by 4 percentage points in the median, but by 19 to 28 in copper, TiN and AuAl₂, and in an earlier test by 38 in VN."}, "notes": ["The spectrum is that of independent particles, without local fields or spin–orbit coupling. The free electrons' damping isn't calculated, but taken as 0.1 eV. The transitions between bands are smeared by 0.1 eV, and their lifetimes, which would smooth peaks and dips, are left out.", "A reflectance is a flat surface's at normal incidence, and the colour is that of its mirror reflection in daylight. They and ε are means over polarisations. The film is free-standing and has that mean ε, and the sunlight is AM1.5G. The sphere is far smaller than the wavelength, and a value for a range is a mean over photon energy. The dip is the lowest clear local minimum from 390 to 750 nm, and its place is only rough.", "The lowest plasmon is taken as the first energy at which ε₁ rises through zero with an ε₂ under 2, or under 5 if that zero is sharp. The strongest peak of energy loss can lie far higher. Over 8 eV ε₁ often grazes zero, so the plasmon can be many eV wide, and another zero could have counted. Its energy hasn't been tested against measurement."], "structure": {"cell": {"a": 7.549, "c": 5.194}, "sites": [["Ti", "4d", "1/3", "2/3", 0], ["Ti", "6g", 0.251, 0, 0.25], ["Ge", "6g", 0.6108, 0, 0.25]], "relaxed_in": "r²SCAN", "starting_structure": "a measured one from the Crystallography Open Database"}, "values": {"unscreened_plasma_energy_of_free_electrons_eV": 2.4, "least_unscreened_plasma_energy_over_polarisations_eV": 2.08, "polarisation_of_plasmon_and_onset": "along c", "lowest_plasmon_eV": 18.57, "interband_onset_eV": null, "reflectance_percent": {"450 nm": 46, "550 nm": 53, "633 nm": 55, "650 nm": 55}, "permittivity_at_633_nm": {"ε1": 1.3, "ε2": 23}, "dip_in_reflectance": {"wavelength_nm": 390, "reflectance_percent": 38}, "interband_ε2": {"0.5 eV": 49, "0.75 eV": 34, "1 eV": 27, "1.25 eV": 26, "1.5 eV": 28, "2 eV": 23, "3 eV": 9.9, "5 eV": 9.7}, "colour_CIELAB": {"L*": 78, "a*": 1, "b*": 7, "C*": 7}, "sunlight_absorbed_by_an_opaque_piece_percent": 46, "daylight_through_a_10_nm_film_percent": 25, "width_of_hyperbolic_range_eV": 0.0, "absorption_of_a_small_sphere_in_water_um2_per_um3": {"400 to 700 nm": 16, "700 to 1350 nm": 4.4}, "mean_interband_ε2_from_800_to_2500_nm": 31}, "ground_state": {"method": "r²SCAN", "program": "dft", "energy_above_hull_meV_per_atom": 0, "magnetic_order": "none"}, "notes_on_the_results": {"notes": ["The free electrons' plasma energy is 2.40 eV (2.1 across c and 2.9 along c). The plasmon is given for light polarised along c, where the crystal conducts best. That polarisation's ε₁ first rises through zero at 0.97 eV, but with an ε₂ of 26 that is too damped to count as a plasmon. The lowest zero that is sharp, or has little loss, is the plasmon at 18.57 eV.", "Up to 8 eV, the mean ε₂ of the transitions between bands has a local peak of 13 at 4.2 eV. For light polarised along c, the ε₂ of the transitions between bands is already over 1 at 0.3 eV, the lowest energy that is looked at, so no onset is given. A clear window, in which it stays under 1 just above the plasmon, is looked for only where the plasmon lies under 5 eV.", "At 633 nm, by axis, ε is 2.0 + 21i across c and −0.25 + 27i along c. Depending on the polarisation, it reflects 53% across c and 58% along c, a contrast of 5 points.", "The absorption of a small sphere of it in water has no strong, clear peak between 0.5 and 5 eV, but rises to 42 μm² per μm³ by 5 eV. The sphere's plasmon needs ε₁ near −3.5 and a small ε₂.", "From 2.25 eV to 3.09 eV, ε₁ is negative for one polarisation and positive for another, and that is the widest of several such stretches. But to count as hyperbolic it has to be larger in size than ε₂ in both, and no such range is 0.05 eV wide. Within that stretch it comes nearest at 2.93 eV, where ε is 2.4 + 10i across c and −2.7 + 11i along c."]}, "run_times": {"this_property": ["r²SCAN single point with independent-particle optics (16 atoms, 324 k-points, 127 empty bands): 55 min on 4 vCPUs (Intel Xeon)."]}}